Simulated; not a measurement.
{"conductor": "Ru (hcp)", "grain_boundary": "asymmetric 22° boundary (10 -9 -1 7)/(5 -11 6 7)", "guest": "C", "series": ["C at the asymmetric 22° boundary (10 -9 -1 7)/(5 -11 6 7) of Ru (hcp)", "1.69 guests per nm² at the asymmetric 22° boundary (10 -9 -1 7)/(5 -11 6 7) of Ru (hcp)"], "method_of_the_energies": "Plane-wave PAW DFT in our DFT code, at 0 K, without vibrations or spin–orbit coupling. The periodic cell has 270 atoms, and two boundaries about 15 Å apart, which an inversion makes alike. r²SCAN relaxed its atoms (to 0.015 eV/Å, on a coarser mesh, and without the program's test for saddles) and its third vector. The energies are single points on a mesh of 18 k-points in the whole zone, in a single layer along the normal, with a Gaussian smearing of 0.15 eV extrapolated to none, and with the search for lower electronic states on. Those in PBEsol and RPBE are on r²SCAN's structures, scaled evenly to each method's own bulk volume. The plane waves fade out smoothly around 540 eV in r²SCAN, 510 eV in PBEsol and 510 eV in RPBE. The segregation energy is the mean cost of moving a guest to the boundary from the perfect crystal, so a negative one favours the boundary. In the perfect crystal the guest has the lowest of 3 forms that r²SCAN relaxed, in holes that a learned potential proposed or in an atom's place. That cell is fixed, and has 144 sites and 66 k-points. Any of the host's atoms that are gained or lost count at the bulk's energy. The clean boundary has the same cutoffs and k-points.", "method_of_the_resistance": "Landauer transmission at zero bias between two semi-infinite perfect crystals, from plane-wave PAW DFT in our DFT code, in r²SCAN, PBEsol and LAK (the meta-GGA of Lebeda, Aschebrock and Kümmel), all on one structure. The junction's potential comes from a slab of 399 atoms, with about 15 Å or more of each crystal, k-points that span 38 Å or more, a Gaussian smearing of 0.1 eV and no search for lower electronic states. Each crystal's potential comes from a bulk run of its own. The plane waves fade out smoothly around 540 eV in r²SCAN, 510 eV in PBEsol and 570 eV in LAK. The conductance per area, G, is averaged over the electrons' energies at 300 K, with the atoms at rest, and is summed over 50 inequivalent k-points in r²SCAN, on a fixed mesh of 12×8. With G₁ and G₂ the perfect crystals' ballistic conductances, the specific resistance is 1/G − (1/G₁ + 1/G₂)/2, a formula that takes the arriving electrons' directions to be randomised. 1 fΩ m² is 10⁻¹⁵ Ω m². The junction is one boundary of the periodic cell, cut midway to the next on each side, and not relaxed again. The program's second, refined self-consistent run was left out.", "structure_found_by": "The clean boundary is the lowest that r²SCAN relaxed after a search on learned potentials. Each of its repeats was given 2 guests. 2 independent searches, and one more from their best, made 4,357 trials on the learned NEP89 and PET-MAD-XS, many with annealing, that varied the guests' places and the host's atoms. The learned PET-MAD ranked the best, and another learned potential annealed the lowest again. r²SCAN relaxed 9 candidates, and this is the lowest that ended soundly, as the relaxation's mesh ranked them. No larger repeat was tried, and the search kept the boundary to a layer about 10 Å thick. The host could rebuild, so the added resistance includes any change of the host's own form, and the segregation energy any gain that the clean boundary's search had missed.", "tests": "For three lone O and C atoms at such boundaries in Ru and Cu, finer meshes at the boundary changed the segregation energy by at most 0.025 eV (2.5%). A finer sum over k-points, with 15 Å of each crystal in place of 11, changed the added resistance by at most 3% of itself. Thicker grains weren't tested with a guest. Without one, grains about 1.7 times as thick changed the resistance by 7% in MoSi2, by 4% in Cu and by under 2% in seven other conductors. On 15 ordered grain boundaries in 11 conductors, 25 Å of each crystal in the slab changed the resistance by at most 0.5%. As a second code, SIESTA with TBtrans repeated 21 of our smaller general boundaries and faults in PBEsol, on the same structures and by the same formula. Of those, 9 had guests, and all were drawn at random. Our DFT code's whole resistance differed from SIESTA's by a median 0.9%, and by at most 19%.", "lab_check": "We found no usable measurement of what a known amount of an impurity adds to a boundary's resistance. On elemental metals' clean boundaries this method missed its lab check, as in earlier studies, since real polycrystals resisted up to several times as much. These energies haven't been compared with measurements.", "geometry": {"chosen": "At random, from the boundaries with unlike planes on the two sides that fit a small periodic cell, are turned by over 15° and lie over 10° from a symmetric one. It stands for a general boundary, but isn't a draw from a real film's.", "lower grain": {"plane": "(10 -9 -1 7)", "along_x": "[-1 -4 5 -3]"}, "upper grain": {"plane": "(5 -11 6 7)", "along_x": "[-4 -1 5 -3]"}, "disorientation_deg": 22, "that_smallest_equivalent_rotation's_axis_from_the_boundary's_normal_deg": 68, "largest_strain_of_either_grain_in_the_plane_percent": 0.0, "r²SCAN_lattice_constants_A": [2.704, 2.704, 4.262]}, "doubts": ["Some of these results are doubtful; see the notes after them."], "guests_per_nm2": 1.69, "segregation_energy_eV": {"r²SCAN": -1.7, "PBEsol": -1.78, "RPBE": -1.49}, "resistance": {"r²SCAN": {"specific_resistance_fOhm_m2": 0.643, "conductance_per_fOhm_m2": 0.7861, "perfect_crystal's_ballistic_conductance_per_fOhm_m2": {"lower grain": 1.57, "upper grain": 1.61}, "percent_of_channels_reflected": {"lower grain": 50.0, "upper grain": 51.1}, "percent_that_must_reflect_for_want_of_a_channel_at_the_same_wavevector_of_this_cell": {"lower grain": 2.0, "upper grain": 4.0}, "change_in_the_resistance_on_every_other_k_point_percent": 0.0}, "PBEsol": {"specific_resistance_fOhm_m2": 0.647, "conductance_per_fOhm_m2": 0.7814, "perfect_crystal's_ballistic_conductance_per_fOhm_m2": {"lower grain": 1.56, "upper grain": 1.6}, "percent_of_channels_reflected": {"lower grain": 50.0, "upper grain": 51.2}, "percent_that_must_reflect_for_want_of_a_channel_at_the_same_wavevector_of_this_cell": {"lower grain": 2.0, "upper grain": 5.0}, "change_in_the_resistance_on_every_other_k_point_percent": 0.1}, "LAK": {"specific_resistance_fOhm_m2": 0.645, "conductance_per_fOhm_m2": 0.7856, "perfect_crystal's_ballistic_conductance_per_fOhm_m2": {"lower grain": 1.57, "upper grain": 1.61}, "percent_of_channels_reflected": {"lower grain": 50.1, "upper grain": 51.2}, "percent_that_must_reflect_for_want_of_a_channel_at_the_same_wavevector_of_this_cell": {"lower grain": 2.0, "upper grain": 4.0}, "change_in_the_resistance_on_every_other_k_point_percent": 0.3}}, "its_range_across_methods_as_percent_of_their_mean": 0.6, "resistivity_that_one_such_boundary_across_a_line_every_10_nm_would_add_uOhm_cm": {"r²SCAN": 6.43, "PBEsol": 6.47, "LAK": 6.45}, "the_clean_boundary": {"r²SCAN_energy_J_m2": 2.03, "specific_resistance_fOhm_m2": {"r²SCAN": 0.662, "PBEsol": 0.668, "LAK": 0.664}}, "added_resistance": {"fOhm_m2": {"r²SCAN": -0.019, "PBEsol": -0.021, "LAK": -0.019}, "as_percent_of_the_clean": {"r²SCAN": -2.9, "PBEsol": -3.1, "LAK": -2.9}, "agreement": "Every method has the resistance fall.", "fOhm_m2_on_every_other_k_point": {"r²SCAN": -0.017, "PBEsol": -0.018, "LAK": -0.016}}, "the_boundary": {"about": "In r²SCAN, against the perfect crystal with as many atoms. An atom is disturbed if its dozen or so nearest neighbours lie, as a root mean square, over 0.26 Å from their places on either side. Those counts, the distances and the holes are of the host's atoms alone. A guest's neighbours reach to 1.25 times its shortest bond to another element, allowing for the atoms' sizes.", "guests": [{"height_over_the_boundary's_plane_A": 0.5, "neighbours_A": [["Ru", 2.02], ["Ru", 2.05], ["Ru", 2.08], ["Ru", 2.1], ["Ru", 2.25]], "Voronoi_volume_A3": 10.1, "Bader_charge_e": -0.76}, {"height_over_the_boundary's_plane_A": -1.1, "neighbours_A": [["Ru", 2.02], ["Ru", 2.07], ["Ru", 2.11], ["Ru", 2.14], ["Ru", 2.19], ["Ru", 2.42]], "Voronoi_volume_A3": 9.8, "Bader_charge_e": -0.81}], "the_guest_in_the_bulk": {"sort": "an added atom", "neighbours_A": [["Ru", 2.0], ["Ru", 2.0], ["Ru", 2.0], ["Ru", 2.0], ["Ru", 2.0], ["Ru", 2.0]], "Voronoi_volume_A3": 8.0, "Bader_charge_e": -0.9}, "host's_atoms_gained_by_each_repeat": -2, "with_the_guests": {"repeat's_area_A2": 118.5, "excess_volume_A3_per_A2": 0.31, "disturbed_atoms_per_nm2": 32.9, "thickness_of_their_layer_A": 5.1, "change_in_pairs_within_3.24_A_per_nm2": {"Ru–Ru": -15.2}, "shortest_distances_A": {"Ru–Ru": {"here": 2.41, "in_the_bulk": 2.64}}, "roomiest_hole's_distance_to_its_atoms_A": {"here": 2.09, "in_the_bulk": 1.89}}, "clean": {"repeat's_area_A2": 118.5, "excess_volume_A3_per_A2": 0.27, "disturbed_atoms_per_nm2": 32.1, "thickness_of_their_layer_A": 5.0, "change_in_pairs_within_3.24_A_per_nm2": {"Ru–Ru": -13.5}, "shortest_distances_A": {"Ru–Ru": {"here": 2.38, "in_the_bulk": 2.64}}, "roomiest_hole's_distance_to_its_atoms_A": {"here": 2.12, "in_the_bulk": 1.89}}}, "structure": {"repeat_in_the_plane_A": [[8.3278, 0.0, 0.0], [3.4715, 14.2352, 0.0]], "lower_crystal": {"fills_the_heights_below_A": 0.0, "vectors_A": [[-8.3278, 0.0, 0.0], [-3.4715, -14.2352, 0.0], [-2.1951, 1.5626, 0.2277]], "atoms_A": [["Ru", 7.104, 7.653, -0.095], ["Ru", 6.452, 6.411, 2.144]]}, "atoms_between_A": [["Ru", 4.695, 6.588, 0.114], ["Ru", 4.887, 9.212, 0.118], ["Ru", 2.492, 8.141, 0.319], ["Ru", 2.706, 10.778, 0.354], ["Ru", 8.633, 9.695, 0.517], ["Ru", 8.844, 12.33, 0.542], ["Ru", 6.423, 11.271, 0.75], ["Ru", 6.652, 13.909, 0.827], ["Ru", 4.237, 12.837, 1.015], ["Ru", 0.98, 1.242, 1.072], ["Ru", 6.913, 0.147, 1.202], ["Ru", 7.14, 2.794, 1.274], ["Ru", 4.728, 1.72, 1.472], ["Ru", 4.929, 4.359, 1.512], ["Ru", 2.505, 3.304, 1.731], ["Ru", 2.721, 5.926, 1.757], ["Ru", 8.67, 4.848, 1.946], ["Ru", 8.867, 7.481, 1.965], ["Ru", 6.643, 9.033, 2.131], ["Ru", 6.459, 6.411, 2.143], ["Ru", 4.237, 7.978, 2.381], ["Ru", 4.459, 10.619, 2.419], ["Ru", 10.587, 12.175, 2.609], ["Ru", 10.387, 9.546, 2.614], ["Ru", 8.187, 11.082, 2.75], ["Ru", 8.426, 13.705, 2.817], ["Ru", 6.009, 12.665, 3.05], ["Ru", 2.737, 1.074, 3.1], ["Ru", 0.329, -0.001, 3.317], ["Ru", 8.904, 2.648, 3.429], ["Ru", 6.5, 1.516, 3.446], ["Ru", 6.729, 4.212, 3.525], ["Ru", 4.274, 3.124, 3.744], ["Ru", 4.478, 5.749, 3.791], ["Ru", 2.098, 4.682, 4.082], ["Ru", 2.296, 7.302, 4.091], ["Ru", 8.385, 8.9, 4.151], ["Ru", 8.216, 6.251, 4.261], ["Ru", 5.995, 7.784, 4.363], ["Ru", 6.235, 10.395, 4.38], ["Ru", 3.995, 12.025, 4.669], ["Ru", 3.827, 9.365, 4.672], ["Ru", 9.903, 10.944, 4.842], ["Ru", 7.759, 12.394, 4.978], ["Ru", 4.511, 0.811, 5.037], ["Ru", 10.18, 13.58, 5.053], ["Ru", 5.533, 14.097, 5.33], ["Ru", 2.359, 2.475, 5.488], ["Ru", 6.081, 2.867, 5.55], ["Ru", 8.459, 4.018, 5.78], ["Ru", 8.286, 1.4, 5.801], ["Ru", 6.252, 5.552, 5.822], ["Ru", 3.929, 4.434, 6.043], ["Ru", 3.995, 7.066, 6.1], ["Ru", 10.074, 8.764, 6.207], ["C", 6.271, 0.91, 6.329], ["Ru", 7.724, 7.778, 6.379], ["Ru", 5.735, 11.8, 6.54], ["Ru", 5.6, 9.134, 6.566], ["Ru", 1.587, 6.048, 6.661], ["Ru", 7.954, 10.367, 6.761], ["Ru", 3.154, 10.986, 6.899], ["Ru", 7.498, 13.581, 7.146], ["Ru", 3.738, 13.485, 7.2], ["Ru", 4.371, 2.046, 7.305], ["Ru", 1.956, 1.198, 7.73], ["Ru", 9.67, 12.686, 7.753], ["Ru", 6.463, 3.723, 7.774], ["C", 3.108, 6.53, 7.898], ["Ru", 3.464, 8.748, 8.016], ["Ru", 2.528, 3.727, 8.054], ["Ru", 7.239, 6.136, 8.116], ["Ru", 6.737, 1.102, 8.286], ["Ru", 9.198, 7.901, 8.555], ["Ru", 4.698, 5.43, 8.584], ["Ru", 5.3, 10.443, 8.599], ["Ru", 5.782, 13.026, 8.868], ["Ru", 9.812, 10.395, 8.883], ["Ru", 8.596, 2.892, 8.883], ["Ru", 5.539, 7.885, 9.165], ["Ru", 4.308, 0.46, 9.35], ["Ru", 9.325, 5.411, 9.387], ["Ru", 3.388, 12.106, 9.417], ["Ru", 7.476, 9.591, 9.615], ["Ru", 4.962, 2.96, 9.679], ["Ru", 0.545, 0.422, 9.79], ["Ru", 3.043, 7.082, 9.918], ["Ru", 8.02, 12.152, 10.031], ["Ru", 6.958, 4.62, 10.212], ["Ru", 2.545, 2.108, 10.302], ["Ru", 3.659, 9.667, 10.409], ["Ru", 9.983, 13.833, 10.499], ["Ru", 7.622, 7.153, 10.581], ["Ru", 3.219, 4.607, 10.732], ["Ru", 5.64, 11.368, 10.912], ["Ru", 7.134, 2.128, 10.972], ["Ru", 9.594, 8.813, 11.031], ["Ru", 5.202, 6.301, 11.257], ["Ru", 6.259, 13.881, 11.282], ["Ru", 10.209, 11.345, 11.422], ["Ru", 9.13, 3.796, 11.447], ["Ru", 5.859, 8.821, 11.66], ["Ru", 4.756, 1.337, 11.753], ["Ru", 9.8, 6.323, 11.894], ["Ru", 3.849, 13.039, 11.942], ["Ru", 7.825, 10.532, 12.132], ["Ru", 5.403, 3.854, 12.165], ["Ru", 1.025, 1.333, 12.331], ["Ru", 3.451, 8.034, 12.428], ["Ru", 8.452, 13.049, 12.545], ["Ru", 7.39, 5.53, 12.653], ["Ru", 2.992, 3.016, 12.841], ["Ru", 4.091, 10.573, 12.865], ["Ru", 6.945, 0.506, 13.045], ["Ru", 8.052, 8.058, 13.056], ["Ru", 3.65, 5.532, 13.26], ["Ru", 6.056, 12.259, 13.351], ["Ru", 7.606, 3.035, 13.477], ["Ru", 10.014, 9.75, 13.555], ["Ru", 3.227, 0.552, 13.752], ["Ru", 5.636, 7.235, 13.758], ["Ru", 10.654, 12.278, 13.95], ["Ru", 1.248, 4.737, 13.987], ["Ru", 6.288, 9.764, 14.177], ["Ru", 5.199, 2.232, 14.236], ["Ru", 1.904, 7.266, 14.42], ["Ru", 4.293, 13.962, 14.449], ["Ru", 5.854, 4.761, 14.652], ["Ru", 8.254, 11.457, 14.66], ["Ru", 1.471, 2.251, 14.861], ["Ru", 3.878, 8.952, 14.917], ["Ru", 8.898, 13.983, 15.075], ["Ru", 7.826, 6.454, 15.144], ["Ru", 4.526, 11.482, 15.345], ["Ru", 3.444, 3.939, 15.352]], "upper_crystal": {"fills_the_heights_above_A": 15.455, "vectors_A": [[-8.3278, 0.0, 0.0], [-3.4715, -14.2352, 0.0], [-4.3766, -2.5046, 0.2277]], "atoms_A": [["Ru", 10.005, 9.746, 13.539], ["Ru", 8.475, 8.976, 15.55]]}}, "notes_on_the_results": {"doubts": ["The host has changed its form, which the added resistance includes. With the guests taken out again, r²SCAN relaxes it to 0.03 eV a repeat above the clean form, where it has 0.641 fΩ m² against the clean form's 0.662."]}, "run_times": ["search for the boundary's low forms, on the learned potentials NEP89, PET-MAD-XS and PET-MAD, 3 runs: 4,325 to 4,378 s each on 32 vCPUs (AMD EPYC).", "anneals by molecular dynamics, and relaxations with a learned potential, and not DFT (274 atoms): 376 s on one shared H100.", "r²SCAN relaxation of a form of the boundary, in our DFT code, 9 runs (270 to 274 atoms): 228 to 1,325 s each on 32 vCPUs (AMD EPYC, AMD EPYC 9755, Intel Xeon).", "r²SCAN single points of the grains' perfect crystals, in our DFT code, 2 runs (2 atoms): 7 to 12 s each on one H200.", "r²SCAN relaxation of the clean boundary, in our DFT code (270 atoms): 11 s on one H200.", "relaxations of the guest in the perfect crystal's holes, on the learned potential PET-MAD (145 atoms): 63 s on 16 vCPUs (Intel Xeon).", "r²SCAN relaxation of the guest in the perfect crystal, in our DFT code, 3 runs (144 to 145 atoms): 190 to 307 s each on 16 vCPUs (AMD EPYC).", "r²SCAN single point of the perfect supercell, in our DFT code (144 atoms): 56 s on 16 vCPUs (AMD EPYC).", "r²SCAN single point of the guest in the perfect crystal, in our DFT code (145 atoms): 96 s on one H200.", "r²SCAN single point of the perfect supercell, in our DFT code (144 atoms): 72 s on one H200.", "PBEsol relaxation of the bulk, in our DFT code (2 atoms): 8 s on 16 vCPUs (AMD EPYC).", "PBEsol single point of the guest in the perfect crystal, in our DFT code (145 atoms): 54 s on one H200.", "PBEsol single point of the perfect supercell, in our DFT code (144 atoms): 40 s on one H200.", "RPBE relaxation of the bulk, in our DFT code (2 atoms): 9 s on 16 vCPUs (AMD EPYC).", "RPBE single point of the guest in the perfect crystal, in our DFT code (145 atoms): 67 s on one H200.", "RPBE single point of the perfect supercell, in our DFT code (144 atoms): 44 s on one H200.", "r²SCAN single point of the bicrystal with its guests, in our DFT code (270 atoms): 178 s on one H100.", "PBEsol single point of the bicrystal with its guests, in our DFT code (270 atoms): 91 s on one H100.", "PBEsol single points of the grains' perfect crystals, in our DFT code (2 atoms): 11 s on one H200.", "RPBE single point of the bicrystal with its guests, in our DFT code (270 atoms): 95 s on one H100.", "RPBE single points of the grains' perfect crystals, in our DFT code (2 atoms): 26 s on one H200.", "r²SCAN single point of the bicrystal, in our DFT code (270 atoms): 165 s on one H200.", "PBEsol single point of the bicrystal, in our DFT code (270 atoms): 92 s on one H200.", "RPBE single point of the bicrystal, in our DFT code (270 atoms): 92 s on one H200.", "r²SCAN transmission in our DFT code, 2 runs (397 to 399 atoms): 759 to 820 s each on one H100.", "PBEsol transmission in our DFT code (399 atoms): 509 s on one H100.", "LAK transmission in our DFT code (399 atoms): 1,126 s on one H100.", "r²SCAN transmission in our DFT code (399 atoms): 454 s on one H200.", "PBEsol transmission in our DFT code (399 atoms): 405 s on one H200.", "LAK transmission in our DFT code (399 atoms): 567 s on one H200.", "r²SCAN relaxation of the boundary with its guests taken out again, in our DFT code (266 atoms): 24 s on one H100."]}